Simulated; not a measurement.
{"formula": "Sr5In4", "space_group": "C2/m", "property": "Bader charges", "method": {"name": "r²SCAN, with Bader's analysis of the density", "program": "our DFT code", "known_error": "In our tests on over 100 crystals, our DFT code's and VASP's mean charges of an element differed by 0.01 e in the median, and by about 0.3 e at most, in perchlorates, where our DFT code's match a calculation with all the electrons."}, "notes": ["Sites are numbered by element in the order of the structure's list, and are given only where an element's atoms differ by 0.05 e or more.", "A Bader charge is not an oxidation state: in a salt it's usually smaller, and in an alloy it also counts how the atoms share the space.", "Our own script averages the atoms' charges, and gives any maximum of the density on a bond between two like atoms of a non-metal or metalloid to those atoms.", "Electrons between the atoms, as in an electride, count as an atom's unless the density has a maximum there."], "values": {"mean_charges_e": {"Sr": 1.27, "In": -1.59}, "charges_of_unlike_sites_e": {"Sr1": 1.19, "Sr2": 1.31, "Sr3": 1.27, "In1": -1.4, "In2": -1.78}, "mean_basin_volumes_Å3": {"Sr": 24.9, "In": 53.3}}, "structure": {"cell": {"a": 11.989, "b": 5.211, "c": 11.819, "beta": 113.89}, "sites": [["Sr", "2a", 0, 0, 0], ["Sr", "4i", 0.1036, 0, 0.3981], ["Sr", "4i", 0.2493, 0, 0.8284], ["In", "4i", 0.3884, 0, 0.3819], ["In", "4i", 0.4435, 0, 0.1649]], "relaxed_in": "r²SCAN", "starting_structure": "a calculated one from the Alexandria database"}, "ground_state": {"method": "r²SCAN", "program": "our DFT code", "energy_above_hull_meV_per_atom": 35, "magnetic_order": "none"}, "run_times": {"this_property": ["Our DFT code, r²SCAN single point with Bader charges (9 atoms, 288 k-points): 17 s on 16 vCPUs (AMD EPYC)."]}}